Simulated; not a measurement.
{"formula": "Sc4Mg3Co2", "space_group": "P2/m", "property": "plasma frequency and Fermi velocity", "method": {"name": "r²SCAN", "program": "The DFT code and BoltzTraP2 26.3.1", "known_error": "In our tests on 28 metals, its plasma frequencies missed the measured ones by 13% in the median and were mostly too high, most of all in the magnets Fe and FeSn, at 1.7 and 2.6 times the measured."}, "notes": ["BoltzTraP2 interpolated the bands from 1188 irreducible k-points. The sums over the Fermi surface are at 300 K, without spin–orbit coupling. The plasma frequency is Drude's, unscreened. All electrons are taken to have one mean free path λ, which isn't calculated. Correlations that make electrons heavier are left out.", "These are the figures of the magnetic order that is given, and can change much with that order.", "The remaining notes are on the crystal's structure and ground state.", "r²SCAN puts the magnetic metals Cr, Fe and Co too low in energy beside many of their compounds, so one that has been made can seem unstable, most of all where that element is among its competing phases.", "r²SCAN can give a metal moments that are too large, or that the real one lacks, and can choose the wrong order."], "caution": "The crystal's structure or ground state is in some doubt; see the notes after the results.", "structure": {"cell": {"a": 7.363, "b": 3.364, "c": 7.918, "beta": 109.78}, "sites": [["Sc", "2m", 0.0983, 0, 0.7203], ["Sc", "2m", 0.3971, 0, 0.1699], ["Mg", "1b", 0, 0.5, 0], ["Mg", "2n", 0.2917, 0.5, 0.4935], ["Co", "2n", 0.3475, 0.5, 0.8904]], "relaxed_in": "r²SCAN", "starting_structure": "a calculated one, made by putting other elements into a structure from the Materials Project or the Crystallography Open Database and relaxing it with the learned potential PET-OMat"}, "values": {"plasma_frequency_eV": 2.32, "rms_fermi_velocity_1e5_m_per_s": 2.43, "resistivity_times_mean_free_path_1e-16_ohm_m2": 24.4, "lowest_plasma_frequency_eV": 1.79, "highest_plasma_frequency_eV": 2.93, "resistivity_times_mean_free_path_along_best_axis_1e-16_ohm_m2": 17.3, "resistivity_times_mean_free_path_along_worst_axis_1e-16_ohm_m2": 35.5}, "ground_state": {"method": "r²SCAN", "program": "dft", "energy_above_hull_meV_per_atom": 85, "magnetic_order": "antiferromagnetic", "kind_of_order_is_decided_in_this_method": false}, "notes_on_the_results": {"notes": ["The plasma frequency is 2.93 eV along b, 2.10 at 19° from the normal to the bc plane and 1.79 at 19° from c, with a root mean square of 2.32. On their own k-mesh, these sums have 0.72 states per eV and atom at the Fermi level.", "The resistivity times λ is 17.3 × 10⁻¹⁶ Ω m² along b, 26.9 at 11° from the normal to the bc plane and 35.5 at 11° from c, with a harmonic mean of 24.4.", "The remaining notes are on the crystal's structure and ground state.", "The magnetic order is undecided, since the lowest states are too close to rank with confidence."]}, "run_times": {"this_property": ["r²SCAN single point with band energies, 9 runs (18 atoms, 264 k-points, spin-polarised): from 43 s (bands at 65 k-points) to 98 s (bands at 320 k-points) on 16 vCPUs (AMD EPYC), summing to 12 min.", "BoltzTraP2, band interpolation and Boltzmann transport, 4 runs (18 atoms): from 5 s (24 bands, 65 irreducible k-points) to 15 s (26 bands, 1,188 irreducible k-points) on 4 vCPUs (AMD EPYC), summing to 33 s.", "Together these used 3.2 vCPU-hours."]}}